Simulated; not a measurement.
{"formula": "Ba6RhIn", "space_group": "C2/m", "property": "magnetic ground state among collinear orders", "method": {"name": "r²SCAN+rVV10", "program": "dft", "known_error": "On metals with no moment on V to Ni or in an f shell in our tests, it told rightly whether a magnet has a net moment or is an antiferromagnet in 4 of 7, gave moments to 7 of 18 that have no magnetic order, and made weak magnets' moments several times too large. Its competing phases and elements may have used any of our builds. Put on one zero, their energies agreed within 0.13 meV per atom in nine of ten, but about one magnetic run in fifty ended in another state."}, "notes": ["The moments are spins alone, and a site's is that within a sphere whose radius is about 0.4 of its atom's shortest bond."], "caution": "Some of these results are doubtful; see the notes after them.", "structure": {"cell": {"a": 8.542, "b": 12.912, "c": 7.735, "beta": 105.1}, "sites": [["Ba", "4i", 0.271, 0, 0.8102], ["Ba", "8j", 0.1766, 0.1623, 0.2554], ["Rh", "2a", 0, 0, 0], ["In", "2d", 0, 0.5, 0.5]], "relaxed_in": "r²SCAN+rVV10", "starting_structure": "a calculated one from the Alexandria database"}, "values": {"magnetic_order": "antiferromagnetic", "kind_of_order_is_decided_in_this_method": true, "net_moment_μB_per_formula_unit": 0.0, "site_moments_μB": {"In": [0.14, -0.14]}}, "ground_state": {"method": "r²SCAN+rVV10", "program": "dft", "energy_above_hull_meV_per_atom": 85}, "notes_on_the_results": {"notes": ["By their coarse meshes of k-points, the list's energies can be several meV off.", "Spins are opposed in 1/3 of the In–In pairs at 7.74 Å and in all at 8.54 Å. The spins form alternating (110) layers, 7.0 Å apart. Only some starts reach its moments, and DFT often gives such a metal moments that the real one lacks, so this one's may not be real.", "This is the lowest state found from seven collinear starts. The list's distances and energies, per In, are from rougher runs with fewer k-points, on the structure relaxed from parallel spins. With the two compared states relaxed and with the full k-points, this state lies 31 meV per In below parallel spins.", "In its magnetic order, a distortion strains the crystal by up to 1.6% and shifts atoms by up to 0.09 Å, which is averaged out in the structure that is given."]}}